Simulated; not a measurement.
{"formula": "Ba2Mg3AgSn4", "space_group": "P-4m2", "property": "plasma frequency and Fermi velocity", "method": {"name": "r²SCAN", "program": "The DFT code and BoltzTraP2 26.3.1", "known_error": "In our tests on 28 metals, its plasma frequencies missed the measured ones by 13% in the median and were mostly too high, most of all in the magnets Fe and FeSn, at 1.7 and 2.6 times the measured."}, "notes": ["BoltzTraP2 interpolated the bands from 8932 irreducible k-points. The sums over the Fermi surface are at 300 K, without spin–orbit coupling. The plasma frequency is Drude's, unscreened. All electrons are taken to have one mean free path λ, which isn't calculated. Correlations that make electrons heavier are left out."], "caution": "Some of these results are doubtful; see the notes after them.", "structure": {"cell": {"a": 4.861, "c": 12.105}, "sites": [["Ba", "2g", 0, 0.5, 0.2433], ["Mg", "1a", 0, 0, 0], ["Mg", "2g", 0, 0.5, 0.6371], ["Ag", "1b", 0.5, 0.5, 0], ["Sn", "1c", 0.5, 0.5, 0.5], ["Sn", "1d", 0, 0, 0.5], ["Sn", "2g", 0, 0.5, 0.87]], "relaxed_in": "r²SCAN", "starting_structure": "a calculated one from the Alexandria database"}, "values": {"plasma_frequency_eV": 3.1, "rms_fermi_velocity_1e5_m_per_s": 5.33, "resistivity_times_mean_free_path_1e-16_ohm_m2": 29.8, "lowest_plasma_frequency_eV": 2.0, "highest_plasma_frequency_eV": 3.52, "resistivity_times_mean_free_path_along_best_axis_1e-16_ohm_m2": 24.3, "resistivity_times_mean_free_path_along_worst_axis_1e-16_ohm_m2": 54.9}, "ground_state": {"method": "r²SCAN", "program": "dft", "energy_above_hull_meV_per_atom": 52, "magnetic_order": "none"}, "notes_on_the_results": {"notes": ["The plasma frequency is 3.52 eV in the ab plane and 2.00 along c, with a root mean square of 3.10. On their own k-mesh, these sums have 0.37 states per eV and atom at the Fermi level.", "The resistivity times λ is 24.3 × 10⁻¹⁶ Ω m² in the ab plane and 54.9 along c, with a harmonic mean of 29.8.", "These figures aren't quite converged: between the two densest k-meshes that were used, the lowest, the middle and the highest plasma frequency differ by 0.00, 0.24 and 0.24 eV, and their root mean square by 6%."]}, "run_times": {"this_property": ["r²SCAN single point with band energies (10 atoms, 192 k-points, bands at 40 k-points): 25 s on 4 vCPUs (AMD EPYC).", "r²SCAN single point with band energies, 17 runs (10 atoms, 192 k-points): from 17 s (bands at 192 k-points) to 1.7 min (bands at 1,600 k-points) on 16 vCPUs, summing to 16 min.", "BoltzTraP2, band interpolation and Boltzmann transport, 5 runs (10 atoms, 6 bands): from 5 s (40 irreducible k-points) to 13 s (1,245 irreducible k-points) on 4 vCPUs (AMD EPYC), summing to 36 s.", "BoltzTraP2, band interpolation and Boltzmann transport, 2 runs (10 atoms, 6 bands): 55 s (3,200 irreducible k-points) and 7.1 min (8,932 irreducible k-points) on 32 vCPUs.", "Together these used 8.6 vCPU-hours."]}}